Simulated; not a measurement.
{"formula": "K2NaAsO4", "space_group": "P2_1/m", "property": "refractive index and optical absorption", "method": {"name": "r²SCAN by independent particles, moved to HSE06's gap, without excitons, local fields, phonons or spin–orbit coupling", "program": "dft", "known_error": "In our tests on 54 crystals with direct gaps over 1.2 eV, it missed the refractive index measured below the gap by 3% on average, while Abbe numbers were about a quarter too high, and absorption near the edge was often only half the measured."}, "notes": ["The remaining notes are on the crystal's structure and ground state.", "The gap in r²SCAN is typically 20 to 30% too narrow, by our tests."], "values": {"refractive_index_at_long_wavelengths": 1.58, "electronic_permittivity": 2.5, "refractive_index_at_589_nm": 1.6, "refractive_index_at_589_nm_by_polarisation": {"along b": 1.59, "at 27° from a": 1.6, "at 24° from c": 1.61}, "birefringence_at_long_wavelengths": 0.019, "birefringence_at_589_nm": 0.02, "abbe_number": 54, "onset_of_direct_absorption_at_1_per_μm_eV": 6.16, "onset_above_band_gap_eV": 0.65, "onset_of_direct_absorption_at_10_per_μm_eV": 6.63, "direct_absorption_at_589_nm_per_μm": 0, "efficiency_of_an_ideal_solar_cell_0.5_μm_thick_by_direct_absorption_percent": 0.0}, "structure": {"cell": {"a": 5.877, "b": 5.889, "c": 7.556, "beta": 92.73}, "sites": [["K", "2e", 0.107, 0.25, 0.1707], ["K", "2e", 0.6852, 0.25, 0.4816], ["Na", "2e", 0.6135, 0.25, 0.9668], ["As", "2e", 0.188, 0.25, 0.7346], ["O", "2e", 0.2021, 0.25, 0.5119], ["O", "2e", 0.9159, 0.25, 0.7991], ["O", "4f", 0.3237, 0.0185, 0.8225]], "relaxed_in": "r²SCAN", "starting_structure": "a guess, made by putting other elements into another crystal's structure, and relaxing or resizing it with learned potentials"}, "ground_state": {"method": "r²SCAN", "program": "dft", "energy_above_hull_meV_per_atom": 0, "magnetic_order": "none"}, "notes_on_the_results": {"notes": ["Every transition is moved up by 1.09 eV, which makes the least direct gap 5.51 eV, as in HSE06. That is also its band gap.", "The transition across r²SCAN's least direct gap, at Γ, is forbidden or nearly so: its Kane energy 2|p|²/m is under 0.01 eV. The first transition at that point whose mean Kane energy is 1 eV or more lies 0.64 eV higher.", "Direct absorption that is under 1 per μm, but can still matter in a thick piece, begins at the least direct gap of 5.51 eV.", "Some polarisation reaches 1 per μm at 6.10 eV, and at 6.38 eV all of them do, a spread of 0.28 eV. The first polarisation lies along b and the last at 44° from c, 90° apart.", "Up to 13 eV, the mean ε₂, smoothed by 0.1 eV, has peaks of 2.7 at 8.8 eV and 2.3 at 10.2 eV.", "The onsets share the error of HSE06's gap. In our tests on crystals other than halides to which it gave 4 to 6 eV, HSE06 missed 14 measured band gaps by 0.4 eV on average, nearly always too narrow, and 28 edges of absorption by as much, either way."]}, "run_times": {"this_property": ["HSE06 single point with band energies (16 atoms, 24 k-points, bands at 5 k-points): 21 s on 16 vCPUs (Intel Xeon).", "r²SCAN single point with independent-particle optics (16 atoms, 72 k-points, 36-point k-mesh for the optics, 120 bands, k·p interpolation between the k-points): 50 s on 4 vCPUs (Intel Xeon).", "r²SCAN single point with independent-particle optics (16 atoms, 72 k-points, 1 k-point for the optics, 30 empty bands): 25 s on 4 vCPUs (Intel Xeon).", "Together these used 11 vCPU-minutes."]}}